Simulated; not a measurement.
{"material": "amorphous La₆₄Sr₃₆ oxide", "nominal_atomic_percent": {"La": 27.59, "O": 56.9, "Sr": 15.52}, "how_its_cells_were_made": "The learned potential PET-MAD-S 1.6 cooled 6 melts of about 101 atoms (starting temperature 3500 to 4100 K) at 77 to 800 K/ps, with its pressure corrected to DFT's, to 45% of their starting temperature, and then to 300 K in a few ps. VASP, in r²SCAN+rVV10 without spin, then relaxed each glass's atoms and volume at 0 K. Springs kept the hot anions from pairing. So fast a quench leaves more disorder than a real glass has, and the composition may really crystallise or unmix.", "cells": 6, "density": {"method": "The volume that VASP's r²SCAN+rVV10 gave after the learned potential's quench.", "known_error": "It was 4% from the measured density (root mean square) in 45 oxide glasses and dense films.", "g_per_cm3": 5.47}, "thermal_conductivity": {"method": "Calculated by the harmonic theory of Allen and Feldman, in r²SCAN+rVV10 without spin, by our plane-wave PAW DFT code. That relaxed each cell's atoms again at its volume, to 0.003 eV/Å, and found its force constants by perturbation theory, at 500 eV and Γ. They were interpolated to 4×4×4 wavevectors, with the long-ranged forces of the Born charges. A mode's diffusivity sums its couplings to the others by the heat flux, and we gave that sum's delta function a Gaussian's standard deviation of 0.72 to 0.75 meV, which is four spacings of the lower half of the modes. The modes have Bose–Einstein statistics, and the structure is frozen at every temperature. Anharmonicity, the long free paths of sound waves, any electrons' heat and a film's interfaces are left out.", "known_error": "It usually reads low, and it failed its check on films. For about 55 bulk oxide glasses at room temperature, it gave a median 0.8 of the measured value, and 0.65 to 1.1 for eight in ten. About a quarter of those were measured as diffusivities, which we multiplied by our own heat capacities. For 19 oxide and nitride films the median was 0.8 too, but that range was 0.5 to 1.6, and it predicted the changes between one laboratory's films no better than assuming none. In–Zn and In–Ga–Zn oxides read 0.45 to 0.75, and no oxide of Hf or Zr could be checked. Other temperatures are nearly unchecked, and the cold values can be much lower still, as Si₃N₄'s was at 100 K.", "numerical_tests": "In tests on three to fourteen oxide cells each, other k-points, a higher cutoff or HSE06 moved the value at 300 K by under 2%. Twice the atoms moved Al₂O₃'s by 2%, and SiO₂'s by −1 ± 8%. VASP's force constants, with our own sum, agreed within 3% in two cells.", "cautions": ["Some of these results are doubtful; see the notes after them."], "at_300_k_w_per_m_k": 0.683, "its_standard_error_over_the_cells": 0.004, "by_cell_at_300_k_w_per_m_k": {"1": 0.676, "2": 0.674, "3": 0.678, "4": 0.69, "5": 0.697, "6": 0.683}, "thermal_diffusivity_at_300_k_mm2_per_s": 0.35, "by_temperature_w_per_m_k": {"100 K": 0.441, "150 K": 0.553, "200 K": 0.618, "250 K": 0.658, "300 K": 0.683, "400 K": 0.711, "500 K": 0.726, "600 K": 0.734}, "notes_on_the_results": {"cautions": ["In cell 4, the Bragg reflections are near or over our limit for a glass, so there may be some crystalline order.", "In cell 1, some interpolated modes away from Γ are imaginary, and are left out."]}}, "minimum_thermal_conductivity": {"method": "Cahill and Pohl's formula, for comparison, with the speeds of sound from Voigt's averages of VASP's r²SCAN+rVV10 elastic constants. For those a learned potential proposed how the ions follow a strain.", "known_error": "For about 75 oxides and nitrides, the value at 300 K was a median 1.0 times the measured one, and 0.7 to 1.6 for eight in ten. Such cells' Young's moduli average about a fifth under the measured ones, so the speeds are probably a tenth low.", "longitudinal_and_transverse_speeds_km_per_s": [4.29, 2.13], "at_300_k_w_per_m_k": 0.64, "at_high_temperature_w_per_m_k": 0.68}, "thermodynamics": {"method": "Our harmonic sums over the same r²SCAN+rVV10 modes of our DFT code, at constant volume.", "known_error": "They weren't checked against measurements. They leave out anharmonicity, expansion, the glass transition and the configurational entropy.", "heat_capacity_j_per_g_k": {"100 K": 0.194, "150 K": 0.266, "200 K": 0.311, "250 K": 0.339, "300 K": 0.357, "400 K": 0.378, "500 K": 0.388, "600 K": 0.394}, "vibrational_entropy_at_300_k_j_per_k_and_mole_of_atoms": 28.0, "zero_point_energy_mev_per_atom": 45.0}, "vibrations": {"method": "Our sums over the same harmonic r²SCAN+rVV10 modes and Allen–Feldman diffusivities of our DFT code, with the cells pooled. A participation ratio is 1 where all atoms share a mode's energy equally.", "known_error": "They weren't checked against measurements. In four cells of various glasses, VASP's wavenumbers agreed within about 5 cm⁻¹ (root mean square). So small a cell describes the lowest band poorly, and overstates a localised mode's participation ratio.", "columns": ["per cent of the modes", "their mean diffusivity in mm²/s", "per cent of the conductivity at 300 K", "their mean participation ratio at Γ", "per cent of the infrared intensity at Γ, by the Born charges of every cell"], "by_wavenumber_per_cm": {"0 to 50": [3.9, 0.75, 9.5, 0.29, 0.3], "50 to 100": [13.4, 0.518, 22.4, 0.31, 1.5], "100 to 150": [14.6, 0.448, 20.8, 0.33, 3.7], "150 to 200": [12.5, 0.325, 12.6, 0.38, 10.3], "200 to 250": [11.3, 0.23, 7.7, 0.36, 22.4], "250 to 300": [11.6, 0.261, 8.6, 0.32, 27.6], "300 to 350": [11.3, 0.254, 7.7, 0.31, 20.0], "350 to 400": [7.3, 0.201, 3.7, 0.27, 8.6], "400 to 450": [3.4, 0.184, 1.4, 0.23, 2.0], "450 to 500": [4.4, 0.272, 2.5, 0.27, 1.4], "500 to 550": [4.8, 0.255, 2.4, 0.24, 1.6], "550 to 600": [1.6, 0.17, 0.5, 0.12, 0.4]}}, "dielectric_response": {"method": "Perturbation theory in r²SCAN+rVV10 by our DFT code, on a shifted 2×2×2 mesh, with the ions' part from the harmonic modes at Γ. One soft mode can dominate that part in a cell, so these are medians over every cell.", "known_error": "These weren't themselves checked against measurements. In 356 oxide cells both constants were a median 2% above those of a method in VASP, whose static constant erred by about 25% against measured oxides. That one was 1.6 to 1.8 times too high for five of nine films with much La or Zr, and only 0.4 to 0.6 of the four highest measured constants, those of Nb₂O₅, SrTa₂O₆, LaLuO₃ and a bismuth borate.", "electronic_dielectric_constant": 3.89, "static_dielectric_constant": 20.6, "mean_born_charges_e": {"La": 3.88, "O": -2.54, "Sr": 2.43}}, "notes_on_the_results": {"remarks": ["2 of the 6 melts showed Bragg peaks at first, and ended amorphous only when cooled again, faster."]}, "run_times": ["r²SCAN+rVV10 relaxation, perturbation theory with a field and Allen–Feldman sums in our DFT code, 6 runs (100 to 102 atoms): 802 to 967 s each on 16 vCPUs (AMD EPYC)."]}